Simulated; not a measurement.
{"formula": "MnPdTe4", "space_group": "C2/m", "property": "orbital make-up of the electronic states", "method": {"name": "r²SCAN+rVV10, with Löwdin's projections of the states", "program": "our DFT code", "known_error": "In our tests on 61 crystals, our DFT code and VASP agreed within 0.05 eV on a centre and 1 point on a share nine times in ten, but another choice of orbitals often changes a share by 10 to 60% of itself, and typically moves a centre by 0.1 eV, or by 0.3 for an early metal's d and 0.7 for a metal's p."}, "notes": ["Our DFT code projects the states on free atoms' orbitals, made orthogonal by Löwdin's method, and our own script averages over energy, so counts and shares are approximate.", "A shell's centre is the mean energy of the middle 80% of its filled states, over all its element's atoms, and its marks are the means around their 10% and 90% points. Its count includes its share of the bonds, so a formally empty shell has one too.", "Energies are from the Fermi level, and states are counted down to −12 eV, or −17 for Te 5s and Te 5p. A shell may have gaps between its marks, so its centre is a mean and needn't be a level. Weight in a distant band can pull a mark far out, and the centre too.", "Densities of states are of both spins, and are converged to about 5%, except beside narrow peaks and in dips. Those at the Fermi level are averaged over about 0.1 eV, so beside a steep edge they take in its tail.", "The rest of the states lies in shells that aren't named, such as most elements' outer s, or in no orbital, as between the atoms. Most metals' empty p shells aren't projected on, so their neighbours' counts and shares take in part of that weight.", "These states are calculated without spin–orbit coupling, which would split Te 5p.", "The remaining notes are on the crystal's structure and ground state.", "r²SCAN+rVV10 can give a metal moments that are too large, or that the real one lacks, and can choose the wrong order."], "values": {"filled_shells": {"Mn 3d": {"electrons_per_atom": 5.5, "centre_eV": -3.41, "lower_mark_eV": -4.7, "upper_mark_eV": -1.6}, "Pd 4d": {"electrons_per_atom": 9.1, "centre_eV": -3.86, "lower_mark_eV": -5.3, "upper_mark_eV": -2.3}, "Te 5s": {"electrons_per_atom": 1.9, "centre_eV": -11.57, "lower_mark_eV": -12.6, "upper_mark_eV": -7.5}, "Te 5p": {"electrons_per_atom": 4.3, "centre_eV": -3.2, "lower_mark_eV": -5.5, "upper_mark_eV": -0.9}}, "states_at_the_fermi_level_per_eV_per_atom": 0.39, "mean_states_per_eV_per_atom_in_ranges_from_the_fermi_level": {"−1.5 to 0 eV": 0.5, "−0.3 to 0 eV": 0.38, "0 to 0.3 eV": 0.44, "0 to 1.5 eV": 0.61}, "shares_at_the_fermi_level_percent": {"Te 5p": 70, "Mn 3d": 12, "Pd 4d": 10, "Te 5s": 3, "the rest": 4}, "states_at_the_fermi_level_per_eV_per_atom_of_its_element": {"Mn 3d": 0.28, "Pd 4d": 0.24, "Te 5s": 0.019, "Te 5p": 0.42}}, "structure": {"cell": {"a": 13.082, "b": 3.99, "c": 6.973, "beta": 123.24}, "sites": [["Mn", "2a", 0, 0, 0], ["Pd", "2d", 0, 0.5, 0.5], ["Te", "4i", 0.1301, 0, 0.4663], ["Te", "4i", 0.3695, 0, 0.0357]], "relaxed_in": "r²SCAN+rVV10", "starting_structure": "a calculated one, made by putting other elements into a structure from the Materials Project or the Crystallography Open Database and relaxing it with the learned potential PET-OMat"}, "ground_state": {"method": "r²SCAN+rVV10", "program": "our DFT code", "energy_above_hull_meV_per_atom": 24, "magnetic_order": "antiferromagnetic"}, "notes_on_the_results": {"notes": ["Within 1.5 eV of the Fermi level the density of states, per eV and atom and averaged over about 0.1 eV, is highest (0.83) at +1.10 eV. Within 1.5 eV of the Fermi level it is lowest (0.35) at −0.35 eV."]}, "run_times": {"this_property": ["Our DFT code, r²SCAN+rVV10 single point with density of states (12 atoms, 9×9×9 k-mesh, 17×17×17 k-mesh for the density of states, spin-polarised): 4.8 min on 16 vCPUs (AMD EPYC)."]}}